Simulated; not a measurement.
{"film": "amorphous In–Ga–Zn oxide (In:Ga:Zn = 1:3:6)", "defect": "an oxygen vacancy", "method": "Plane-wave PAW DFT in VASP 6.6.1, with the potentials In_d, Ga_d_GW, Zn, O and H, at 450 eV, in a periodic amorphous cell of about 72 metal atoms, made self-consistent at the one k-point (¼, ¼, ¼). Each run begins with a rough one in PBEsol, which in a charged cell gives a BRMIX warning, as it starts from neutral atoms. Every run is a single point at a structure that r²SCAN relaxed in our DFT code, in a cell that a learned potential had quenched. A defect's structure is a minimum from a search about one site. It needn't be the lowest there, nor its charge the stable one. The cell has one defect for about 100 O, and a uniform background cancels any charge. Its O are matched to the perfect film's by the least movement, which also names any vacant site, and a distance from the defect is from the nearest of that site and its H. r²SCAN and LAK are meta-GGAs, and HSE06 is a screened hybrid. A quadrupole coupling, as NMR sees it, is C_Q = eQV_zz/h, where V_zz is the largest principal value in size of the electric field gradient at the nucleus, with the atoms at rest and no spin. η is that tensor's asymmetry, from 0 to 1, and near 1 the sign of C_Q means little. Q is 2.85783 for ²H, −25.58 for ¹⁷O, 772 for ¹¹⁵In, 107 for ⁷¹Ga and 122 for ⁶⁷Zn, in mb (Pyykkö, Mol. Phys. 116, 1328, 2018), the last good to 8%. The cores are frozen, so their polarisation is left out. The atoms described are any H, any hydroxyl's O, the nearest metal to any H on metal and, where electrons are trapped, the nearby metal or pair of metals whose spheres gain most s electrons in r²SCAN. Beside an H, those must also match the metals that hold the electrons in our DFT code. If that leaves no O or no metal, the most changed one is added, which is that within 4 Å whose 1s level the defect moves most, up or down. In, Ga and Zn count as bonded to O within 2.65, 2.35 and 2.5 Å, and to H within 2.45, 2.2 and 2.25, and H to O within 1.3. Sites with no such form, which can be most of them, give no value. Two sites that lead to one form count once, and a quantity is over those that have it in all its methods.", "film's_making": "The film is modelled by 8 cubic, periodic and stoichiometric cells of 154 atoms, with no surface and no hydrogen of their own. A learned potential cooled each from a melt, at 10 K/ps from 1,900 to 700 K, at no pressure. r²SCAN relaxed the cells to zero pressure, though a cube keeps a shear stress of about 1 GPa, and aged them: it put a vacancy (neutral, and +2) or a proton at each O, or a hydride beside each metal atom, relaxed, undid that and relaxed again, and kept any form that was over 0.04 eV lower with no O–O or metal–metal bond. A wider search can still find lower ones. A sputtered or ALD film isn't made so, and its structure may differ.", "known_errors": "Against PySCF's r²SCAN with all electrons in 11 small molecules, the gradients at In, Ga and Zn were on average 10 to 12% too small with the usual potentials, and 2 to 4% with semicore ones, which free the next s and p shells. With either they were about 4% too small at O, and 3% too large at H. In four cells of amorphous InGaZnO₄, semicore potentials raised In's by 10%, Ga's by 9% and Zn's by 4%. No value here is corrected for that. In five defects' cells with the usual potentials, a cutoff of 600 eV or four k-points moved an element's in r²SCAN by under 1% on average. No larger cell was tried, and no second code has repeated a film.", "lab_check": "Against seven measured couplings of Zn, Ga and O in crystalline oxides and hydroxides, r²SCAN's median miss was 20%, which misses our bar of 15%, LAK's 20% and HSE06's 18%. r²SCAN's were 20 to 26% too small at three Ga, 43% at the one Zn, and up to 17% too large at three O. With semicore potentials, which we tried afterwards, its median miss was 18%. We found none at In or H, or in a film.", "summary_of": "Quadrupole couplings", "density_g/cm³": 5.44, "cells": 8, "the size of ¹¹⁵In's C_Q at a metal with a share of the trapped electrons at charge 0, in MHz": {"values": 5, "how_many_of_those_are_of_a_form_that": {"is shallow in r²SCAN, and may ionise in a larger cell": 2}, "mean": {"r²SCAN": 267, "LAK": 276, "HSE06": 287}, "standard_deviation": {"r²SCAN": 62, "LAK": 64, "HSE06": 67}, "least": {"r²SCAN": 182, "LAK": 185, "HSE06": 194}, "most": {"r²SCAN": 334, "LAK": 344, "HSE06": 361}}, "the size of ¹¹⁵In's C_Q at the most changed metal within 4 Å at charge +2, in MHz": {"values": 6, "how_many_of_those_are_of_a_form_that": {"leaves a lasting rearrangement of the film": 4}, "mean": {"r²SCAN": 245, "LAK": 242, "HSE06": 261}, "standard_deviation": {"r²SCAN": 65, "LAK": 64, "HSE06": 69}, "least": {"r²SCAN": 125, "LAK": 122, "HSE06": 134}, "most": {"r²SCAN": 310, "LAK": 308, "HSE06": 330}}, "the size of ¹⁷O's C_Q at the most changed O within 4 Å at charge +2, in MHz": {"values": 37, "how_many_of_those_are_of_a_form_that": {"lies over another that a wider search found at its site": 10, "leaves a lasting rearrangement of the film": 20, "relaxes to another structure in HSE06": 1}, "mean": {"r²SCAN": 3.5, "LAK": 3.31, "HSE06": 3.63}, "standard_deviation": {"r²SCAN": 1.32, "LAK": 1.19, "HSE06": 1.38}, "least": {"r²SCAN": 1.52, "LAK": 1.48, "HSE06": 1.57}, "most": {"r²SCAN": 6.26, "LAK": 5.88, "HSE06": 6.48}, "mean_by_the_atom's_neighbours,_or_for_a_hydroxyl's_H_by_its_O's": {"Ga2Zn (4 values)": {"r²SCAN": 5.08, "LAK": 4.74, "HSE06": 5.28}, "Ga2Zn2 (3 values)": {"r²SCAN": 3.41, "LAK": 3.28, "HSE06": 3.53}, "GaZn2 (3 values)": {"r²SCAN": 4.35, "LAK": 4.09, "HSE06": 4.49}, "GaZn3 (6 values)": {"r²SCAN": 2.52, "LAK": 2.45, "HSE06": 2.6}, "InGaZn (4 values)": {"r²SCAN": 4.68, "LAK": 4.36, "HSE06": 4.88}, "InGaZn2 (7 values)": {"r²SCAN": 2.61, "LAK": 2.51, "HSE06": 2.71}, "InZn3 (3 values)": {"r²SCAN": 2.15, "LAK": 2.07, "HSE06": 2.21}, "Zn4 (3 values)": {"r²SCAN": 2.5, "LAK": 2.39, "HSE06": 2.54}}}, "the size of ¹⁷O's C_Q at the most changed O within 4 Å at charge 0, in MHz": {"values": 33, "how_many_of_those_are_of_a_form_that": {"leaves a lasting rearrangement of the film": 4, "lies over another that a wider search found at its site": 1, "is shallow in r²SCAN, and may ionise in a larger cell": 3}, "mean": {"r²SCAN": 3.43, "LAK": 3.23, "HSE06": 3.56}, "standard_deviation": {"r²SCAN": 1.36, "LAK": 1.27, "HSE06": 1.41}, "least": {"r²SCAN": 1.45, "LAK": 1.3, "HSE06": 1.54}, "most": {"r²SCAN": 5.76, "LAK": 5.37, "HSE06": 5.97}, "mean_by_the_atom's_neighbours,_or_for_a_hydroxyl's_H_by_its_O's": {"Ga2Zn (3 values)": {"r²SCAN": 5.07, "LAK": 4.74, "HSE06": 5.26}, "GaZn2 (3 values)": {"r²SCAN": 4.77, "LAK": 4.45, "HSE06": 4.94}, "GaZn3 (9 values)": {"r²SCAN": 2.98, "LAK": 2.79, "HSE06": 3.11}, "InGaZn2 (5 values)": {"r²SCAN": 2.61, "LAK": 2.48, "HSE06": 2.68}, "InZn3 (3 values)": {"r²SCAN": 3.39, "LAK": 3.2, "HSE06": 3.48}}}, "the size of ⁶⁷Zn's C_Q at a metal with a share of the trapped electrons at charge 0, in MHz": {"values": 23, "how_many_of_those_are_of_a_form_that": {"leaves a lasting rearrangement of the film": 4, "is shallow in r²SCAN, and may ionise in a larger cell": 2}, "mean": {"r²SCAN": 19.9, "LAK": 20.6, "HSE06": 20.8}, "standard_deviation": {"r²SCAN": 8.4, "LAK": 8.5, "HSE06": 8.6}, "least": {"r²SCAN": 8.9, "LAK": 9.3, "HSE06": 9.9}, "most": {"r²SCAN": 50.0, "LAK": 50.8, "HSE06": 51.1}}, "the size of ⁶⁷Zn's C_Q at the most changed metal within 4 Å at charge +2, in MHz": {"values": 24, "how_many_of_those_are_of_a_form_that": {"leaves a lasting rearrangement of the film": 12, "lies over another that a wider search found at its site": 7, "relaxes to another structure in HSE06": 1}, "standard_deviation": {"r²SCAN": 14.4, "LAK": 14.7, "HSE06": 14.4}, "most": {"r²SCAN": 58.7, "LAK": 59.6, "HSE06": 59.2}, "mean_by_the_atom's_neighbours,_or_for_a_hydroxyl's_H_by_its_O's": {"3 O (17 values)": {"r²SCAN": 52.5, "LAK": 53.3, "HSE06": 53.3}, "4 O (7 values)": {"r²SCAN": 24.6, "LAK": 25.0, "HSE06": 25.3}}}, "the size of ⁷¹Ga's C_Q at a metal with a share of the trapped electrons at charge 0, in MHz": {"values": 29, "how_many_of_those_are_of_a_form_that": {"leaves a lasting rearrangement of the film": 4, "lies over another that a wider search found at its site": 2}, "mean": {"r²SCAN": 18.5, "LAK": 19.3, "HSE06": 19.4}, "standard_deviation": {"r²SCAN": 6.3, "LAK": 6.6, "HSE06": 6.7}, "least": {"r²SCAN": 5.6, "LAK": 5.3, "HSE06": 5.7}, "most": {"r²SCAN": 31.1, "LAK": 32.0, "HSE06": 32.9}}, "the size of ⁷¹Ga's C_Q at the most changed metal within 4 Å at charge +2, in MHz": {"values": 7, "how_many_of_those_are_of_a_form_that": {"lies over another that a wider search found at its site": 3, "leaves a lasting rearrangement of the film": 4}, "mean": {"r²SCAN": 29.8, "LAK": 29.8, "HSE06": 31.0}, "standard_deviation": {"r²SCAN": 17.1, "LAK": 17.1, "HSE06": 17.9}, "least": {"r²SCAN": 15.9, "LAK": 15.9, "HSE06": 16.5}, "most": {"r²SCAN": 66.4, "LAK": 66.3, "HSE06": 69.3}}}